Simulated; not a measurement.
{"formula": "Sc5Se7", "space_group": "C2/m", "property": "orbital make-up of the electronic states", "method": {"name": "r²SCAN, with Löwdin's projections of the states", "program": "our DFT code", "known_error": "In our tests on 61 crystals, our DFT code and VASP agreed within 0.05 eV on a centre and 1 point on a share nine times in ten, but another choice of orbitals often changes a share by 10 to 60% of itself, and typically moves a centre by 0.1 eV, or by 0.3 for an early metal's d and 0.7 for a metal's p."}, "notes": ["Our DFT code projects the states on free atoms' orbitals, made orthogonal by Löwdin's method, and our own script averages over energy, so counts and shares are approximate.", "A shell's centre is the mean energy of the middle 80% of its filled states, over all its element's atoms, and its marks are the means around their 10% and 90% points. Its count includes its share of the bonds, so a formally empty shell has one too.", "Energies are from the Fermi level, and states are counted down to −17 eV. A shell may have gaps between its marks, so its centre is a mean and needn't be a level. Weight in a distant band can pull a mark far out, and the centre too.", "Densities of states are of both spins, and are converged to about 5%, except beside narrow peaks and in dips. Those at the Fermi level are averaged over about 0.1 eV, so beside a steep edge they take in its tail.", "The rest of the states lies in shells that aren't named, such as most elements' outer s, or in no orbital, as between the atoms. Most metals' empty p shells aren't projected on, so their neighbours' counts and shares take in part of that weight.", "The d shell of Sc is wide enough to take in part of the neighbours' states, so its weight in the filled states and at the Fermi level can be too high.", "These states are calculated without spin–orbit coupling, which would split Se 4p."], "values": {"filled_shells": {"Sc 3d": {"electrons_per_atom": 1.7, "centre_eV": null, "lower_mark_eV": null, "upper_mark_eV": -1.3}, "Se 4p": {"electrons_per_atom": 4.8, "centre_eV": -4.06, "lower_mark_eV": -5.8, "upper_mark_eV": -2.5}}, "states_at_the_fermi_level_per_eV_per_atom": 0.23, "mean_states_per_eV_per_atom_in_ranges_from_the_fermi_level": {"−1.5 to 0 eV": 0.058, "−0.3 to 0 eV": 0.15, "0 to 0.3 eV": 0.42, "0 to 1.5 eV": 1.27}, "shares_at_the_fermi_level_percent": {"Sc 3d": 88, "Se 4p": 7, "the rest": 5}, "states_at_the_fermi_level_per_eV_per_atom_of_its_element": {"Sc 3d": 0.49, "Se 4p": 0.027}}, "structure": {"cell": {"a": 12.623, "b": 3.744, "c": 11.638, "beta": 104.1}, "sites": [["Sc", "2a", 0, 0, 0], ["Sc", "4i", 0.1131, 0, 0.4231], ["Sc", "4i", 0.3001, 0, 0.1843], ["Se", "2d", 0, 0.5, 0.5], ["Se", "4i", 0.0391, 0, 0.7853], ["Se", "4i", 0.2586, 0, 0.6456], ["Se", "4i", 0.3417, 0, 0.9498]], "relaxed_in": "r²SCAN", "starting_structure": "a calculated one from the Alexandria database"}, "ground_state": {"method": "r²SCAN", "program": "our DFT code", "energy_above_hull_meV_per_atom": 67, "magnetic_order": "none"}, "notes_on_the_results": {"notes": ["Part of Sc 3d lies far down, among the s bands, which pull its lower mark down to −9.6 eV, and can pull its centre too, which comes out at −3.92 eV, so neither is given as a value.", "Within 1.5 eV of the Fermi level the density of states, per eV and atom and averaged over about 0.1 eV, is highest (2.15) at +1.40 eV. Unaveraged, it is under 0.002, as in a gap or a very light band, from about −1.33 to −0.83 eV."]}, "run_times": {"this_property": ["Our DFT code, r²SCAN single point with density of states (12 atoms, 400 k-points, 1,944-point k-mesh for the density of states): 74 s on 16 vCPUs (AMD EPYC)."]}}